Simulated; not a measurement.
{"series": "Loss of CO from MCp(CO)(SMe2) as a neutral molecule, in the gas", "what_changes": "the central atom, M", "about": "These values are gathered from the members' own records, and the series may have further members that aren't given here. A pair of members is compared in the methods that have both. The methods disagree on it if two put it in opposite orders, each by more than any stated margin, and it's otherwise too close to tell if one is within that margin. Signs are counted likewise. A percentage is null where the mean size is within the margin. Agreement between methods doesn't show that they're right.", "quantities": [{"quantity": "the reaction's enthalpy at 298 K, in kJ/mol", "methods_and_checks": ["Single points, in Gaussian bases, on PBE0-D3(BJ) structures, with shared vibrational and spin–orbit terms. CCSD(T) is in a triple-zeta basis, with MP2's correction to quadruple zeta. A member may never have been made. The check that follows covers only the members that are marked as within it. On 25 measured binding enthalpies of neutral ligands (mostly CO on transition metals, and amines and ethers on group 13), ωB97M-V is off by a mean of 13 kJ/mol (12%), and misses the marks that were set beforehand."], "members": [{"member": "CoCp(CO)(SMe2)", "note": "It's within the check. ωB97M-V's reaction energy is 76 kJ/mol below CCSD(T)'s 185 (both electronic), so the main value is unsure. In ωB97M-V the triplet of CoCp(CO)(SMe2) is only 11 kJ/mol higher, which is too little to be sure of its spin. CCSD(T) is unsure for CoCp(CO)(SMe2), whose T1 diagnostic is 0.042. Its own record has more doubts.", "ωB97M-V": 99.9, "PBE0-D3(BJ)": 128.3, "r²SCAN-D4": 195.9, "ωB97M(2)": 293.2, "CCSD(T)": 175.6}, {"member": "RhCp(CO)(SMe2)", "note": "ωB97M-V's reaction energy is 27 kJ/mol below CCSD(T)'s 248 (both electronic), so the main value is unsure. The methods disagree on the spin of RhCp(SMe2): the singlet is lower in ωB97M(2). Every value is for the triplet.", "ωB97M-V": 211.8, "PBE0-D3(BJ)": 241.4, "r²SCAN-D4": 262.3, "ωB97M(2)": 251.4, "CCSD(T)": 238.8}, {"member": "IrCp(CO)(SMe2)", "note": "In ωB97M-V the triplet of IrCp(SMe2) is only 5 kJ/mol higher, which is too little to be sure of its spin.", "ωB97M-V": 274.0, "PBE0-D3(BJ)": 299.5, "r²SCAN-D4": 305.0, "ωB97M(2)": 285.2, "CCSD(T)": 275.9}], "agreement": {"margin": 4.0, "all methods": {"on_each_member's_sign": {"agree": 3, "disagree": 0}, "on_each_pair's_order": {"agree": 1, "disagree": 2}}, "PBE0-D3(BJ) against ωB97M-V": {"on_each_member's_sign": {"agree": 3, "disagree": 0}, "on_each_pair's_order": {"agree": 3, "disagree": 0}, "mean_difference": 27.8, "mean_absolute_difference_as_percent_of_the_mean_size": 14.3, "mean_absolute_difference_in_changes_between_members_as_percent_of_their_mean_size": 2.4}, "r²SCAN-D4 against ωB97M-V": {"on_each_member's_sign": {"agree": 3, "disagree": 0}, "on_each_pair's_order": {"agree": 3, "disagree": 0}, "mean_difference": 59.2, "mean_absolute_difference_as_percent_of_the_mean_size": 30.3, "mean_absolute_difference_in_changes_between_members_as_percent_of_their_mean_size": 37.3}, "ωB97M(2) against ωB97M-V": {"on_each_member's_sign": {"agree": 3, "disagree": 0}, "on_each_pair's_order": {"agree": 1, "disagree": 2}, "mean_difference": 81.4, "mean_absolute_difference_as_percent_of_the_mean_size": 41.7, "mean_absolute_difference_in_changes_between_members_as_percent_of_their_mean_size": 104.6}, "CCSD(T) against ωB97M-V": {"on_each_member's_sign": {"agree": 3, "disagree": 0}, "on_each_pair's_order": {"agree": 3, "disagree": 0}, "mean_difference": 34.9, "mean_absolute_difference_as_percent_of_the_mean_size": 17.9, "mean_absolute_difference_in_changes_between_members_as_percent_of_their_mean_size": 42.4}}}, {"quantity": "the length of the bond that breaks, in Å", "methods_and_checks": ["Relaxed in PBE0-D3(BJ), in the DFT code. On 33 measured gas-phase bond lengths, PBE0-D3(BJ) is off by a mean of 0.009 Å (0.5%), and passes the marks that were set beforehand."], "members": [{"member": "CoCp(CO)(SMe2)", "PBE0-D3(BJ)": 1.703}, {"member": "RhCp(CO)(SMe2)", "PBE0-D3(BJ)": 1.81}, {"member": "IrCp(CO)(SMe2)", "PBE0-D3(BJ)": 1.809}]}]}